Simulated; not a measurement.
{"formula": "Fe2P", "space_group": "Amm2", "property": "relaxed structure and ground state", "method": {"name": "B3LYP", "program": "dft", "in_general": "The crystal is relaxed with density functional theory in a plane-wave PAW code, using B3LYP, a hybrid functional that was fitted to molecules, with a fifth of exact exchange, with spin. DFT starts from a learned potential's guess (PET-MAD or PET-OMat) where that lies near the starting structure, and from the starting structure too where the guess goes far. A few collinear magnetic orders are tried wherever a moment survives, and the relaxation keeps the starting symmetry unless such an order lowers it. All this is at 0 K, for perfectly ordered crystals, without zero-point energy, spin–orbit coupling, a Hubbard U or long-range dispersion forces. Here r²SCAN relaxes each crystal first and searches its magnetic orders. B3LYP then relaxes it again on a coarser k-mesh, and its energy is corrected to the usual mesh by the change that r²SCAN shows between the two. In HSE06, where we tested it, that leaves an error of about 2 meV per atom in an insulator, and up to 20 in a metal. Where both functionals give a crystal no moments and a gap of over 0.15 eV, and r²SCAN shows that the coarser mesh displaces its structure, that is corrected in the same way.", "caveats": ["In a magnetic alloy or element, B3LYP has several states of the d orbitals, and one of lower symmetry may lie below this one. In our tests in HSE06 one did in four of eight such metals, by 0.04 to 0.21 eV per atom. Opposed spins can themselves lower the symmetry and reach such a state, so the difference between the two orders may be off by as much."]}, "notes": ["In a magnetic alloy or element, B3LYP has several states of the d orbitals, and one of lower symmetry may lie below this one. In our tests in HSE06 one did in four of eight such metals, by 0.04 to 0.21 eV per atom. Opposed spins can themselves lower the symmetry and reach such a state, so the difference between the two orders may be off by as much.", "B3LYP began from r²SCAN's result, and ran on a coarser k-mesh. Its energy is corrected to the usual mesh by the change that r²SCAN shows between the two, which in a metal leaves it uncertain by 5 to 20 meV per atom."], "caution": "Some of these results are doubtful; see the notes after them.", "values": {"volume_Å3_per_atom": 12.89, "density_g_per_cm3": 6.13, "formation_energy_eV_per_atom": -0.141, "band_gap_eV": 0.0, "magnetic_order": "antiferromagnetic", "net_spin_moment_μB_per_formula_unit": 0.0, "largest_atomic_spin_moment_μB": 3.0}, "structure": {"cell": {"a": 3.471, "b": 10.658, "c": 6.272}, "sites": [["Fe", "2a", 0, 0, 0], ["Fe", "2b", 0.5, 0, 0.3286], ["Fe", "4d", 0, 0.1986, 0.3515], ["Fe", "4e", 0.5, 0.134, 0.711], ["P", "2a", 0, 0, 0.59], ["P", "4e", 0.5, 0.1659, 0.0704]], "relaxed_in": "B3LYP", "starting_structure": "a measured one from the Crystallography Open Database", "before_relaxation": {"space_group": "P-62m", "cell": {"a": 5.868, "c": 3.458}, "sites": [["Fe", "3f", 0.404, 0, 0], ["Fe", "3g", 0.745, 0, 0.5], ["P", "1a", 0, 0, 0], ["P", "2d", "1/3", "2/3", 0.5]]}}, "measured": ["Measured at 295 K, in space group P-62m: a = 5.868 Å and c = 3.458 Å (Fujii et al., Journal of the Physical Society of Japan, 1979; COD 9012615). The relaxed volume is 12.5% larger. The relaxed crystal is less symmetric than the measured one: its cell's shape differs by strains of up to 3.5%, and its atoms are displaced by up to 0.14 Å."], "notes_on_the_results": {"notes": ["Relaxed Fe₂P: space group Amm2, 9 atoms in the primitive cell, 12.89 Å³ per atom, 6.13 g/cm³", "The crystal began in space group P-62m with 9 atoms in the primitive cell, and lost some of that symmetry.", "Neighbours: Fe1 has 5 P (4 at 2.52 and 1 at 2.57 Å) and 6 Fe (2 at 2.69 and 4 at 2.89 Å). Fe2 has 4 P (2 at 2.39 and 2 at 2.40 Å) and 8 Fe (2 at 2.69, 4 at 2.74 and 2 at 2.79 Å) [FeP₄ tetrahedron, angles 93 to 118°]. Fe3 has 5 P (2 at 2.50, 1 at 2.59 and 2 at 2.64 Å) and 6 Fe (2 at 2.64, 2 at 2.74 and 2 at 2.93 Å). Fe4 has 4 P (1 at 2.28, 1 at 2.31 and 2 at 2.37 Å) and 8 Fe at 2.64 to 2.93 Å [FeP₄ tetrahedron, angles 94 to 116°]. P1 has 9 Fe at 2.37 to 2.59 Å. P2 has 9 Fe at 2.28 to 2.64 Å.", "Formation energy: −0.141 eV per atom, from ferromagnetic bcc Fe (space group Im-3m) and black P (space group Cmce; measured enthalpies usually start from red P or else from white P, which lies higher).", "Magnetism: antiferromagnetic, with no net moment. Spins are parallel out to 2.74 Å, and opposed in all of the Fe2–Fe4 pairs at 2.79 Å and in none of the Fe4–Fe4 pairs at 2.86 Å. The moments within atomic spheres, whose radii are about 0.4 of each atom's shortest bond and so grow with it, are Fe1 ±2.95, Fe3 ±3.00, Fe2 ±2.63, Fe4 ±2.54 μB. r²SCAN searched the magnetic orders from 15 collinear starts, and its best with opposed spins was then relaxed in B3LYP, as were parallel spins. In B3LYP it lies 184 meV per Fe below them, give or take 30 on these k-meshes. In r²SCAN itself, the best order with opposed spins lies 35 meV per Fe above parallel spins.", "r²SCAN had relaxed the crystal to 10.95 Å³ per atom.", "Band gap (B3LYP): none, so it is a metal. The run keeps the crystal's symmetry, so it would miss a gap that needs orbitals or charges to order."]}, "run_times": {"this_calculation": ["r²SCAN single point, 17 runs: from 10 s (9 atoms, 360 k-points, light settings) to 51 s (9 atoms, 1,500 k-points, spin-polarised) on 4 vCPUs, summing to 7.3 min.", "r²SCAN single point, 3 runs (18 atoms, spin-polarised): from 7 s (180 k-points, light settings) to 46 s (392 k-points) on 16 vCPUs (AMD EPYC), summing to 68 s.", "r²SCAN single point (18 atoms, 750 k-points, spin-polarised): 4 s on one H100 GPU.", "r²SCAN relaxation, 3 runs (9 atoms, spin-polarised): from 46 s (396 k-points, 10 steps) to 83 s (396 k-points, 8 steps) on 4 vCPUs (Intel Xeon), summing to 3.0 min.", "r²SCAN relaxation, 2 runs (18 atoms, spin-polarised): 44 s (210 k-points, 7 steps) and 2.0 min (294 k-points, 11 steps) on 16 vCPUs (AMD EPYC).", "r²SCAN single point, 2 runs (spin-polarised, light settings): 96 s (18 atoms, 180 k-points) and 3.0 min (9 atoms, 360 k-points) on 4 vCPUs.", "r²SCAN single point, 2 runs (18 atoms, 180 k-points, spin-polarised, light settings): 2.0 to 3.2 min each on 16 vCPUs (Intel Xeon).", "B3LYP single point, 2 runs (9 atoms, 288 k-points, spin-polarised): 11 to 13 min each on 16 vCPUs.", "B3LYP single point, 2 runs (18 atoms, 144 k-points, spin-polarised): 39 to 49 min each on 32 vCPUs (Intel Xeon).", "B3LYP single point, with its SCF unconverged (18 atoms, 144 k-points, spin-polarised): 5.2 min on 32 vCPUs (Intel Xeon).", "B3LYP relaxation (18 atoms, 144 k-points, spin-polarised, 9 steps): 1.7 h on 32 vCPUs (AMD EPYC).", "B3LYP relaxation, 2 runs (spin-polarised): 17 min (9 atoms, 288 k-points, 6 steps) and 49 min (18 atoms, 48 k-points, 7 steps) on 16 vCPUs (AMD EPYC).", "Together these used 131 vCPU-hours and 4 s of an H100."]}}